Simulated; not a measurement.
{"formula": "Tb7RuI12", "space_group": "R-3", "property": "Bader charges", "method": {"name": "r²SCAN+rVV10, with Bader's analysis of the density", "program": "our DFT code", "known_error": "In our tests on ten compounds of lanthanides with 4f in the core, our DFT code's charge on the lanthanide was 0.03 to 0.08 e higher than VASP's, and no other element's differed by more."}, "notes": ["Sites are numbered by element in the order of the structure's list, and are given only where an element's atoms differ by 0.05 e or more.", "A Bader charge is not an oxidation state: in a salt it's usually smaller, and in an alloy it also counts how the atoms share the space.", "Our own script averages the atoms' charges, and gives any maximum of the density on a bond between two like atoms of a non-metal or metalloid to those atoms.", "Electrons between the atoms, as in an electride, count as an atom's unless the density has a maximum there.", "The values leave out spin–orbit coupling.", "The remaining notes are on the crystal's structure and ground state.", "Tb is calculated as trivalent, with its 4f electrons held in the core, so their moment and levels are left out. Its PAW file is pslibrary's, regenerated with an added f projector that was set by agreement with VASP.", "Without a U, r²SCAN+rVV10 can turn an insulating oxide or halide with moments into a metal.", "The ground state's values with spin–orbit coupling are our DFT code's without it, plus the changes that VASP finds in r²SCAN, since our DFT code can't add it with our PAW files that hold 4f electrons in the core.", "r²SCAN+rVV10 can give a metal moments that are too large, or that the real one lacks, and can choose the wrong order."], "caution": "The crystal's structure or ground state is in some doubt; see the notes after the results.", "structure": {"cell": {"a": 15.467, "c": 10.715}, "sites": [["Tb", "3a", 0, 0, 0], ["Tb", "18f", 0.0449, 0.1609, 0.3613], ["Ru", "3b", 0, 0, 0.5], ["I", "18f", 0.0156, 0.587, 0.1622], ["I", "18f", 0.0505, 0.1804, 0.838]], "relaxed_in": "r²SCAN+rVV10", "starting_structure": "a calculated one from the Materials Project"}, "values": {"mean_charges_e": {"Tb": 1.6, "Ru": -2.82, "I": -0.7}, "charges_of_unlike_sites_e": {"Tb1": 1.83, "Tb2": 1.56}, "mean_basin_volumes_Å3": {"Tb": 19.0, "Ru": 35.7, "I": 47.3}}, "ground_state": {"method": "r²SCAN+rVV10", "program": "our DFT code", "energy_above_hull_meV_per_atom": 3, "magnetic_order_without_4f_moments": "ferromagnetic", "kind_of_order_is_decided_in_this_method": false}, "notes_on_the_results": {"notes": ["The remaining notes are on the crystal's structure and ground state.", "The magnetic order is undecided, since a rougher run with opposed spins, which are slight within the atomic spheres, ended near or below parallel spins and wasn't followed up."]}, "run_times": {"this_property": ["Our DFT code, r²SCAN+rVV10 single point with Bader charges (20 atoms, 5×5×5 k-mesh, spin-polarised): 95 s on 16 vCPUs (AMD EPYC)."]}}